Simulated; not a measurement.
{"formula": "C9H11AlN2", "space_group": "C2/m", "property": "effective masses", "method": {"name": "r²SCAN+rVV10 without spin–orbit coupling or phonons, as the bare bands' conductivity masses, averaged over each edge's carriers at 300 K", "program": "The DFT code and BoltzTraP2 26.3.1", "known_error": "We have no test on crystals of molecules or on bands as narrow as its electrons', whose masses depend strongly on the functional, and whose real carriers often hop as small polarons."}, "notes": ["A carrier's mass is the harmonic mean over directions.", "The distance to the next band is the least at one k-point, among the states within 0.1 eV of the edge.", "A density-of-states mass gives the effective density of states at 300 K, and can lie under the conductivity mass where a band isn't parabolic.", "Values are capped at 50 mₑ. A heavier mass is only rough, and the interpolation's noise can make it far too light.", "Coordinates of k are in the reciprocal axes of the conventional cell.", "The remaining notes are on the crystal's structure and ground state.", "In a crystal of molecules, the gap in r²SCAN+rVV10 was typically 35 to 45% narrower than by G₀W₀ in our tests."], "structure": {"cell": {"a": 15.699, "b": 7.199, "c": 8.384, "beta": 111}, "sites": [["N", "4i", 0.0648, 0, 0.3849], ["N", "4i", 0.1131, 0, 0.5567], ["H", "4i", 0.0962, 0, 0.1615], ["H", "4i", 0.2754, 0, 0.854], ["H", "4i", 0.3049, 0, 0.2766], ["H", "4i", 0.4258, 0, 0.8249], ["H", "4i", 0.4415, 0, 0.5435], ["H", "8j", 0.0648, 0.2484, 0.9616], ["H", "8j", 0.074, 0.353, 0.7798], ["H", "8j", 0.1702, 0.2502, 0.9332], ["Al", "4i", 0.0659, 0, 0.738], ["C", "4i", 0.1219, 0, 0.2995], ["C", "4i", 0.2033, 0, 0.5779], ["C", "4i", 0.212, 0, 0.4153], ["C", "4i", 0.2806, 0, 0.7285], ["C", "4i", 0.2983, 0, 0.4009], ["C", "4i", 0.3646, 0, 0.7112], ["C", "4i", 0.3736, 0, 0.5494], ["C", "8j", 0.0966, 0.2338, 0.8654]], "relaxed_in": "r²SCAN+rVV10", "starting_structure": "a measured one from the Crystallography Open Database"}, "values": {"electron_mass_mₑ": 9.5, "electron_masses_by_direction_mₑ": {"along a": 6.0, "along b": 7.2, "normal to the ab plane": "over 50"}, "electron_density_of_states_mass_mₑ": 7.7, "effective_density_of_conduction_states_at_300_K_per_cm3": 5.3e+20, "conduction_bottom_at": "zone-boundary point k = (0, 0, 0.5)", "distance_to_the_next_conduction_band_eV": 0.1, "hole_mass_mₑ": 2.0, "hole_masses_by_direction_mₑ": {"along b": 1.5, "normal to the bc plane": 1.9, "along c": 3.7}, "hole_density_of_states_mass_mₑ": 2.0, "effective_density_of_valence_states_at_300_K_per_cm3": 7e+19, "valence_top_at": "zone-boundary point k = (1, 0, −0.5)", "distance_to_the_next_valence_band_eV": 0.32}, "ground_state": {"method": "r²SCAN+rVV10", "program": "dft", "energy_above_hull_meV_per_atom": 221, "magnetic_order": "none"}, "notes_on_the_results": {"notes": ["Electrons, whose edge lies at the zone-boundary point k = (0, 0, 0.5): 5.97 mₑ along a, 7.22 along b and 98 normal to the ab plane, with a harmonic mean of 9.49. Their density-of-states mass, with all bands and valleys, is 7.66 mₑ. At the edge's own wavevector, the next band lies 0.35 eV higher. Among the states within 0.1 eV of the edge, that vertical distance falls to about 0.10 eV."]}, "run_times": {"this_property": ["r²SCAN+rVV10 single point with band energies, 5 runs (46 atoms, 30 k-points): from 12 s (bands at 37 k-points) to 28 s (bands at 320 k-points) on 16 vCPUs (AMD EPYC), summing to 1.7 min.", "BoltzTraP2, band interpolation and Boltzmann transport (46 atoms, 4 bands, 413 irreducible k-points): 5 s on 4 vCPUs (AMD EPYC).", "Together these used 27 vCPU-minutes."]}}